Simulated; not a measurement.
{"formula": "CaTe", "space_group": "Fm-3m", "property": "relaxed structure and ground state", "method": {"name": "optB86b-vdW", "program": "VASP 6.6.1", "in_general": "The crystal is relaxed with density functional theory in VASP, a plane-wave PAW code, using optB86b-vdW, a nonlocal van der Waals functional, with spin. DFT starts from a learned potential's guess (PET-MAD or PET-OMat) where that lies near the starting structure, and from the starting structure too where the guess goes far. A few collinear magnetic orders are tried wherever a moment survives, and the relaxation keeps the starting symmetry unless such an order lowers it. All this is at 0 K, for perfectly ordered crystals, without zero-point energy, spin–orbit coupling or a Hubbard U. VASP gives the energies, forces and stresses, and our own optimiser moves the atoms and the cell, with the stress corrected for the finite cutoff.", "caveats": ["Spin–orbit coupling, which is left out, may narrow this gap. In our tests on 257 tellurides, pooled over methods from PBE and r²SCAN to hybrids and G₀W₀, it took 0.2 eV off the gap in the median, and up to 0.6."]}, "values": {"volume_Å3_per_atom": 31.77, "density_g_per_cm3": 4.38, "formation_energy_eV_per_atom": -1.719, "band_gap_eV": 1.49, "least_direct_gap_eV": 2.59, "magnetic_order": "none"}, "structure": {"cell": {"a": 6.334}, "sites": [["Ca", "4a", 0, 0, 0], ["Te", "4b", 0.5, 0.5, 0.5]], "relaxed_in": "optB86b-vdW", "starting_structure": "a measured one from the Crystallography Open Database", "before_relaxation": {"space_group": "Fm-3m", "cell": {"a": 6.345}, "sites": [["Ca", "4a", 0, 0, 0], ["Te", "4b", 0.5, 0.5, 0.5]]}}, "measured": ["Measured at an unlisted temperature: a = 6.345 Å (Wyckoff, Crystal Structures, volume 1, 1963; COD 9008608). The relaxed volume is 0.5% smaller."], "notes_on_the_results": {"notes": ["Relaxed CaTe: space group Fm-3m, 2 atoms in the primitive cell, 31.77 Å³ per atom, 4.38 g/cm³", "Neighbours: Ca has 6 Te at 3.17 Å [CaTe₆ octahedron]. Te has 6 Ca at 3.17 Å.", "Formation energy: −1.719 eV per atom, from fcc Ca (space group Fm-3m) and trigonal Te (space group P3_121).", "Magnetism: no moments survive from a start with parallel spins.", "Band gap (optB86b-vdW): 1.49 eV, indirect, from Γ to X. The least direct gap is 2.59 eV, at X. Spin–orbit coupling, which is left out, may narrow this gap. In our tests on 257 tellurides, pooled over methods from PBE and r²SCAN to hybrids and G₀W₀, it took 0.2 eV off the gap in the median, and up to 0.6."]}, "run_times": {"this_calculation": ["VASP, optB86b-vdW single point, 2 runs (2 atoms): 12 s (4×4×4 k-mesh, spin-polarised, light settings) and 15 s (7×7×7 k-mesh) on 16 vCPUs.", "The learned potential PET-OMat, finite-difference Hessian to precondition DFT's relaxation (2 atoms): 9 s on 4 vCPUs (AMD EPYC).", "VASP, optB86b-vdW relaxation (2 atoms, 4×4×4 k-mesh, 3 steps): 28 s on 16 vCPUs (AMD EPYC).", "VASP, optB86b-vdW single point with band energies (2 atoms, 5×5×5 k-mesh, bands at 91 k-points): 24 s on 16 vCPUs (Intel Xeon).", "Together these used 22 vCPU-minutes."]}}